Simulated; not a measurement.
{"formula": "CrVSe3", "space_group": "R-3", "property": "electric field gradients and quadrupole couplings", "method": {"name": "r²SCAN", "program": "dft", "known_error": "In our tests on 74 crystals, none a known magnet or with a U, 83 quadrupole couplings lay typically 10% from the measured ones, but small ones can be far off, and in four salts with nearly degenerate d orbitals Fe's Mössbauer splittings were mostly 1.6 to 3 times too large."}, "notes": ["The gradients are for atoms at rest. Vzz is the tensor's principal value of largest size. A coupling is the size of eQVzz/h, for the isotope's tabulated quadrupole moment Q (Stone, IAEA, INDC(NDS)-0833, 2021).", "The gradients are those of the magnetic state, whose order, uneven filling of the orbitals or slight distortion can give a site a gradient or an asymmetry that the structure's symmetry forbids. Where it makes a site's atoms differ, the largest is given. An NQR line leaves out the hyperfine field of that order, which would split it.", "The remaining notes are on the crystal's structure and ground state.", "r²SCAN can give a metal moments that are too large, or that the real one lacks, and can choose the wrong order."], "caution": "Some of these results are doubtful; see the notes after them.", "values": {"sites": {"Cr": {"Vzz_1e21_V_per_m2": 0.58, "asymmetry": 0.0, "isotope": "53Cr", "quadrupole_coupling_size_MHz": 2.1, "highest_NQR_line_MHz": 1.05}, "V": {"Vzz_1e21_V_per_m2": 4.84, "asymmetry": 0.0, "Vzz_axis": "along c", "isotope": "51V", "quadrupole_coupling_size_MHz": 6.09, "highest_NQR_line_MHz": 1.31}, "Se": {"Vzz_1e21_V_per_m2": -10.0, "asymmetry": 0.42}}}, "structure": {"cell": {"a": 6.421, "c": 16.946}, "sites": [["Cr", "6c", 0, 0, 0.1578], ["V", "6c", 0, 0, 0.3391], ["Se", "18f", 0.0001, 0.3165, 0.2494]], "relaxed_in": "r²SCAN", "starting_structure": "a calculated one from the Alexandria database"}, "ground_state": {"method": "r²SCAN", "program": "dft", "energy_above_hull_meV_per_atom": 53, "magnetic_order": "ferromagnetic"}, "notes_on_the_results": {"notes": ["By Löwdin's projections, V's d orbitals hold 3.69 electrons, and dxy + dx²−y² − (dxz + dyz)/2 − dz² is +0.35, with z along the axis of Vzz. These counts move charge from anions to cations, so they compare only between sites with like neighbours, and to about 0.03 electron. A positive imbalance makes Vzz more positive, but uneven p orbitals, which aren't counted, often outweigh it.", "At Cr and Se, a coarser mesh of k-points may change the gradient by up to a quarter, or by 0.04 × 10²¹ V/m² where it is small.", "The remaining notes are on the crystal's structure and ground state.", "The search of magnetic orders also led to another form, with space group P-1 and 20.09 Å³ per atom, which is 3 meV per atom lower.", "Another structure of this formula, one from Alexandria in space group P2_1/m, lies 36 meV per atom below the crystal.", "The V ions lie on a symmetry axis and, by a rough count from the net moment, may have their d level partly filled, and no run started from a Jahn–Teller distortion that alternates from ion to ion. So r²SCAN could have missed a gap that needs such a distortion, or an order of the orbitals or charges.", "The ground state's bands, in r²SCAN, touch or overlap only slightly, and that functional can close a real gap."]}, "run_times": {"this_property": ["r²SCAN single point with electric field gradients, 2 runs (10 atoms, spin-polarised): 58 s (10×10×10 k-mesh) and 2.3 min (13×13×13 k-mesh) on 16 vCPUs (AMD EPYC).", "r²SCAN single point (10 atoms, 8×8×8 k-mesh, spin-polarised): 50 s on 16 vCPUs (AMD EPYC).", "Together these used 66 vCPU-minutes."]}}